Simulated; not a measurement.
{"formula": "Ba5Nb4O15", "space_group": "P-3m1", "property": "spin–orbit splittings at the band edges", "method": {"name": "r²SCAN with spin–orbit coupling", "program": "dft", "known_error": "In our tests on 11 semiconductors with no atom heavier than tellurium, r²SCAN's split-off energies were typically 5% under the measured ones (in Carrier and Wei, arXiv:cond-mat/0403409), while its gaps are usually too narrow, and its spin splittings have had only one test against measurement (Sakano et al., arXiv:1205.3005)."}, "notes": ["The bands, and so the gap, were made self-consistent with spin–orbit coupling, with no atom moved.", "The crystal has an inversion, which with time reversal keeps every level twofold, so no band's spins are split.", "The remaining notes are on the crystal's structure and ground state.", "In a wide-gap oxide of Ti, V, Nb, Ta, Mo or W, the gap in r²SCAN is typically 0 to 15% below the measured edge of absorption, by our tests."], "caution": "Some of these results are doubtful; see the notes after them.", "structure": {"cell": {"a": 5.811, "c": 11.821}, "sites": [["Ba", "1a", 0, 0, 0], ["Ba", "2d", "1/3", "2/3", 0.2083], ["Ba", "2d", "1/3", "2/3", 0.5708], ["Nb", "2c", 0, 0, 0.317], ["Nb", "2d", "1/3", "2/3", 0.8948], ["O", "3e", 0.5, 0, 0], ["O", "6i", 0.1634, 0.8366, 0.3871], ["O", "6i", 0.1696, 0.8304, 0.8082]], "relaxed_in": "r²SCAN", "starting_structure": "a measured one from the Crystallography Open Database"}, "values": {"r²SCAN_gap_without_the_coupling_eV": 3.21, "r²SCAN_gap_with_the_coupling_eV": 3.2, "valence_top_at": "A", "conduction_bottom_at": "Γ", "valence_spin_splitting_meV": 0, "valence_spin_splitting_coefficient_α_eV_Å": 0, "conduction_spin_splitting_meV": 0, "conduction_spin_splitting_coefficient_α_eV_Å": 0}, "measured": ["Measured: band gap 3.8 eV."], "ground_state": {"method": "r²SCAN", "program": "dft", "energy_above_hull_meV_per_atom": 0, "magnetic_order": "none"}, "notes_on_the_results": {"notes": ["Without the coupling, the valence edge at A has three levels within 14 meV. With it, the second pair of levels there lies 5.0 meV lower than the first, and the third 30 meV lower. The closest fit to one threefold level has a split-off energy of 26 meV. That doesn't count as a value, since unrelated levels can fit so small an energy by chance.", "Without the coupling, the conduction edge at Γ has three levels within 126 meV. With it, the second pair of levels there lies 118 meV higher than the first, and the third 181 meV higher. The closest fit to one threefold level has a split-off energy of 86 meV, with the reverse of the coupling's sign in p orbitals. That doesn't count as a value, since unrelated levels can fit an energy so far under their spread by chance."]}, "run_times": {"this_property": ["r²SCAN+SOC single point with band energies (24 atoms, 36 k-points, with a search for the band edges): 8.6 min on 16 vCPUs (AMD EPYC)."]}}